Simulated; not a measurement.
{"formula": "Ni7Ge3", "space_group": "C2/m", "property": "Bader charges", "method": {"name": "r²SCAN, with Bader's analysis of the density", "program": "our DFT code", "known_error": "In our tests on over 100 crystals, our DFT code's and VASP's mean charges of an element differed by 0.01 e in the median, and by about 0.3 e at most, in perchlorates, where our DFT code's match a calculation with all the electrons."}, "notes": ["A Bader charge is not an oxidation state: in a salt it's usually smaller, and in an alloy it also counts how the atoms share the space.", "Our own script averages the atoms' charges, and gives any maximum of the density on a bond between two like atoms of a non-metal or metalloid to those atoms.", "Electrons between the atoms, as in an electride, count as an atom's unless the density has a maximum there."], "values": {"mean_charges_e": {"Ni": -0.07, "Ge": 0.17}, "mean_basin_volumes_Å3": {"Ni": 10.8, "Ge": 12.5}}, "structure": {"cell": {"a": 12.743, "b": 3.645, "c": 5.02, "beta": 103.56}, "sites": [["Ni", "2a", 0, 0, 0], ["Ni", "4i", 0.2036, 0, 0.6314], ["Ni", "4i", 0.3859, 0, 0.1515], ["Ni", "4i", 0.4113, 0, 0.6679], ["Ge", "2c", 0, 0, 0.5], ["Ge", "4i", 0.191, 0, 0.1514]], "relaxed_in": "r²SCAN", "starting_structure": "a calculated one from the Alexandria database"}, "ground_state": {"method": "r²SCAN", "program": "our DFT code", "energy_above_hull_meV_per_atom": 38, "magnetic_order": "none"}, "run_times": {"this_property": ["Our DFT code, r²SCAN single point with Bader charges (10 atoms, 800 k-points): 27 s on 16 vCPUs (AMD EPYC)."]}}